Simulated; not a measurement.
{"formula": "Mg14NiCrO16", "space_group": "Pmmm", "property": "magnetic ordering temperature, exchange couplings and magnons", "method": {"name": "r²SCAN linear response, with a classical Monte Carlo", "program": "The DFT code and UppASD 6.0.2"}, "notes": ["The spins are turned slightly, with all the electrons free to relax, and the energy is mapped on E = −Σ J e·e over pairs of unit vectors, so a positive J favours parallel spins.", "The magnons are from linear spin-wave theory without anisotropy.", "The response leaves out the U with which the crystal was relaxed.", "The Curie–Weiss temperature is much rougher than an ordering temperature, and can have the wrong sign where couplings compete.", "A coupling's neighbours are the number of such pairs that an atom of its first site has, on average.", "The remaining notes are on the crystal's structure and ground state.", "In our tests on oxides, the gap in r²SCAN with a U missed measured ones by 0.5 eV on average, and was about as often too wide as too narrow.", "r²SCAN+U can choose the wrong magnetic order, or give one to a crystal that really has none."], "caution": "Some of these results are doubtful; see the notes after them.", "structure": {"cell": {"a": 4.198, "b": 8.378, "c": 8.522}, "sites": [["Mg", "1a", 0, 0, 0], ["Mg", "1c", 0, 0, 0.5], ["Mg", "2o", 0.5, 0.2513, 0], ["Mg", "2p", 0.5, 0.2497, 0.5], ["Mg", "2s", 0.5, 0, 0.2494], ["Mg", "2t", 0.5, 0.5, 0.2446], ["Mg", "4u", 0, 0.2517, 0.2466], ["Ni", "1e", 0, 0.5, 0], ["Cr", "1g", 0, 0.5, 0.5], ["O", "1b", 0.5, 0, 0], ["O", "1d", 0.5, 0, 0.5], ["O", "1f", 0.5, 0.5, 0], ["O", "1h", 0.5, 0.5, 0.5], ["O", "2m", 0, 0.2454, 0], ["O", "2n", 0, 0.2519, 0.5], ["O", "2q", 0, 0, 0.2516], ["O", "2r", 0, 0.5, 0.2402], ["O", "4v", 0.5, 0.2505, 0.2505]], "relaxed_in": "r²SCAN+U (U = 2.4 eV on Ni and 1 eV on Cr)", "starting_structure": "a calculated one from the Materials Project"}, "values": {"neel_temperature_K": 142, "mean_field_temperature_K": 379, "curie_weiss_temperature_K": -164, "model_keeps_the_order": true, "magnon_bandwidth_meV": 150, "fastest_magnon_speed_km_per_s": 10, "slowest_magnon_speed_km_per_s": 0.22, "mean_spins_with_what_they_induce_μB": {"Ni": 1.76, "Cr": 3.78}, "chief_couplings": [{"pair": "Ni–Ni", "distance_Å": 4.2, "neighbours": 2, "spins": "opposed", "J_meV": -26.0}, {"pair": "Ni–Ni", "distance_Å": 8.52, "neighbours": 2, "spins": "parallel", "J_meV": 2.7}, {"pair": "Cr–Cr", "distance_Å": 4.2, "neighbours": 2, "spins": "opposed", "J_meV": 11.0}, {"pair": "Cr–Cr", "distance_Å": 11.96, "neighbours": 4, "spins": "parallel", "J_meV": -0.15}, {"pair": "Cr–Cr", "distance_Å": 11.96, "neighbours": 4, "spins": "parallel", "J_meV": 0.0}, {"pair": "Ni–Cr", "distance_Å": 4.26, "neighbours": 2, "spins": "opposed", "J_meV": -32.9}, {"pair": "Ni–Cr", "distance_Å": 5.98, "neighbours": 4, "spins": "parallel", "J_meV": 0.5}]}, "ground_state": {"method": "r²SCAN+U", "program": "dft", "energy_above_hull_meV_per_atom": 56, "magnetic_order": "antiferromagnetic"}, "notes_on_the_results": {"notes": ["In this calculation it is an insulator.", "All of one atom's couplings add up to: Ni +126, Cr +49.2 meV. In such a sum each counts as positive where it favours this order. The model fades them out between 7 and 14 Å, and each sum is of the faded ones, though the chief couplings are given whole. In the model, parallel spins lie 83 meV per spin above this order, with the structure held.", "In the model this order is stable against every small turn, so no spiral, canting or other order lies lower.", "In one direction its order has next to no stiffness, since its layers or chains are hardly coupled or since couplings cancel, and a lone layer or chain of such spins never quite orders. So the Monte Carlo's figure is only an estimate: the temperature at which the order spreads across the finite sample that was simulated, or across one of its layers. Whether and where the real crystal orders would depend on its anisotropy and on quantum fluctuations, which are left out.", "The response is on a k-mesh of 54 points, with a smearing of 0.05 eV.", "With the same couplings, quantum spins that all had one S would have mean-field and Curie–Weiss temperatures (S + 1)/S times as large as these classical ones. But the model's moments differ in size, and if the real spins do too, no such factor holds.", "For Cr, Mn, Fe and Ni, r²SCAN's couplings are usually too strong (judging by Alaei et al., arXiv:2504.15764). Classical spins order too low, which partly hides that in the temperature.", "The remaining notes are on the crystal's structure and ground state.", "The lowest calculated mixture of competing phases rests on the fitted energy of Ni, with which that metal's compounds are usually off by 0.1 eV for each of its atoms, and seldom by over 0.3. Alloys and other metal-rich compounds of Ni are left out in r²SCAN+U, and one of them might lower the mixture."]}, "run_times": {"this_property": ["r²SCAN single point (64 atoms, 36 k-points, spin-polarised, light settings): 57 s on 16 vCPUs (AMD EPYC).", "r²SCAN single point with exchange couplings (64 atoms, 54 k-points, spin-polarised): 15 min on 16 vCPUs (Intel Xeon).", "UppASD, classical Heisenberg Monte Carlo temperature scan with the model's ground state and spin waves (4 spins and 156 couplings per cell, supercells of some thousands of spins): 2.9 min on 2 vCPUs (AMD EPYC).", "Together these used 4.4 vCPU-hours."]}}